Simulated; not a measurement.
{"formula": "Ba2Au6AlGe", "space_group": "Immm", "property": "plasma frequency and Fermi velocity", "method": {"name": "r²SCAN", "program": "The DFT code and BoltzTraP2 26.3.1", "known_error": "In our tests on 28 metals, its plasma frequencies missed the measured ones by 13% in the median and were mostly too high, most of all in the magnets Fe and FeSn, at 1.7 and 2.6 times the measured."}, "notes": ["BoltzTraP2 interpolated the bands from 343 irreducible k-points. The sums over the Fermi surface are at 300 K, without spin–orbit coupling. The plasma frequency is Drude's, unscreened. All electrons are taken to have one mean free path λ, which isn't calculated. Correlations that make electrons heavier are left out."], "values": {"plasma_frequency_eV": 4.22, "rms_fermi_velocity_1e5_m_per_s": 7.61, "resistivity_times_mean_free_path_1e-16_ohm_m2": 22.0, "lowest_plasma_frequency_eV": 4.07, "highest_plasma_frequency_eV": 4.31, "resistivity_times_mean_free_path_along_best_axis_1e-16_ohm_m2": 21.4, "resistivity_times_mean_free_path_along_worst_axis_1e-16_ohm_m2": 23.0}, "structure": {"cell": {"a": 7.005, "b": 7.011, "c": 10.248}, "sites": [["Ba", "4i", 0, 0, 0.212], ["Au", "4j", 0.5, 0, 0.2479], ["Au", "8n", 0.2993, 0.296, 0], ["Al", "2b", 0, 0.5, 0.5], ["Ge", "2d", 0.5, 0, 0.5]], "relaxed_in": "r²SCAN", "starting_structure": "a calculated one from the Alexandria database"}, "ground_state": {"method": "r²SCAN", "program": "dft", "energy_above_hull_meV_per_atom": 91, "magnetic_order": "none"}, "notes_on_the_results": {"notes": ["The plasma frequency is 4.31 eV along c, 4.28 along b and 4.07 along a, with a root mean square of 4.22. On their own k-mesh, these sums have 0.30 states per eV and atom at the Fermi level.", "The resistivity times λ is 21.4 × 10⁻¹⁶ Ω m² along c, 21.6 along b and 23.0 along a, with a harmonic mean of 22.0."]}, "run_times": {"this_property": ["r²SCAN single point with band energies, 5 runs (10 atoms, 200 k-points): from 6 s (bands at 58 k-points) to 73 s (bands at 320 k-points) on 16 vCPUs, summing to 2.5 min.", "BoltzTraP2, band interpolation and Boltzmann transport, 3 runs (10 atoms): from 6 s (5 bands, 58 irreducible k-points) to 8 s (6 bands, 343 irreducible k-points) on 4 vCPUs (Intel Xeon), summing to 21 s.", "Together these used 41 vCPU-minutes."]}}